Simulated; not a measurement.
{"film": "amorphous InGaZnO₄", "defect": "one added H", "method": "Plane-wave PAW DFT in VASP 6.6.1, with the potentials In_d, Ga_d_GW, Zn, O and H, at 450 eV, in a periodic amorphous cell of about 72 metal atoms, made self-consistent at the one k-point (¼, ¼, ¼). Each run begins with a rough one in PBEsol, which in a charged cell gives a BRMIX warning, as it starts from neutral atoms. Every run is a single point at a structure that r²SCAN relaxed in our DFT code, in a cell that a learned potential had quenched. A defect's structure is a minimum from a search about one site. It needn't be the lowest there, nor its charge the stable one. The cell has one defect for about 100 O, and a uniform background cancels any charge. Its O are matched to the perfect film's by the least movement, which also names any vacant site, and a distance from the defect is from the nearest of that site and its H. r²SCAN and LAK are meta-GGAs, and HSE06 is a screened hybrid. A shift is a core electron's binding energy, as XPS sees it, less its element's mean in the perfect cell. An initial-state shift has no hole, and is that of the depth of r²SCAN's 1s level, for the metals too. A shift with the hole comes from the cost in total energy of taking an electron from one atom's O 1s, In 3d, Ga 2p or Zn 2p shell and out of the cell, while the valence electrons relax, without spin, and the atoms and the other core electrons are held. That cost less the 1s level's depth is set against its mean over eight O, or two atoms of that metal, drawn at random from the perfect cell, and the difference is added to the initial-state shift. A defect's cell is aligned with the perfect one on the levels of the half of the atoms that lie furthest from the defect. The atoms described are any hydroxyl's O, the nearest metal to any H on metal and, where electrons are trapped, the nearby metal or pair of metals whose spheres gain most s electrons in r²SCAN. Beside an H, those must also match the metals that hold the electrons in our DFT code. If that leaves no O or no metal, the most changed one is added, which is that within 4 Å whose 1s level the defect moves most, up or down. In, Ga and Zn count as bonded to O within 2.65, 2.35 and 2.5 Å, and to H within 2.45, 2.2 and 2.25, and H to O within 1.3.", "film's_making": "The film is modelled by 8 cubic, periodic and stoichiometric cells of 168 atoms, with no surface and no hydrogen of their own. A learned potential cooled each from a melt, at 10 K/ps from 1,900 to 700 K, at no pressure. r²SCAN relaxed the cells to zero pressure, though a cube keeps a shear stress of about 1 GPa, and aged them: it put a vacancy (neutral, and +2) or a proton at each O, or a hydride beside each metal atom, relaxed, undid that and relaxed again, and kept any form that was over 0.04 eV lower with no O–O or metal–metal bond. A wider search can still find lower ones. A sputtered or ALD film isn't made so, and its structure may differ.", "known_errors": "An initial-state shift can have the wrong sign beside a defect: in our first 450 or so defects, r²SCAN's hole added 0.4 to 1.0 eV at a hydroxyl, and took 0.3 to 1.0 eV from a metal with trapped electrons, 0.2 ± 0.1 from a hydride's metal and 0.1 ± 0.2 from an O beside a vacancy. Beside a charged defect that was alone, with no free carriers, the shifts would be roughly 0.2 eV higher for each positive charge and lower for each negative one, which can be 100% of them, and that isn't added. The few drawn atoms leave the zero of the shifts with a hole unsure by about 0.04 eV, or 8% of a shift of 0.5 eV. In five defects' cells, a cutoff of 600 eV or four k-points moved r²SCAN's shifts by at most 0.01 eV, or 2% of their mean size. Between gases, such shifts were within about 5% of those of PySCF with all electrons, though each metal had only two or three gases. No larger cell was tried, and no second code has repeated a film.", "lab_check": "Against hydroxyls' measured O 1s shifts in eight crystalline hydroxides and oxyhydroxides, r²SCAN's were 14% (0.16 eV) off on average, mostly too small, which passes our bar of 25%. LAK's and HSE06's were 12% off. In amorphous InGaZnO₄, ZnGa₂O₄ and ZnAl₂O₄, seven separations of O 1s from a metal's line, less the same in that metal's own oxide, were 92% (0.23 eV) off in r²SCAN, which misses that bar, though the sources themselves scatter by 0.1 to 0.3 eV. The shifts of metal–metal bonds in GaSe and InSe had the right sign and were 33% too small, but are too few for a test. No shift at a vacancy or a hydride was checked.", "series": "XPS shifts: added H atoms in amorphous InGaZnO₄", "cell": {"name": "cell 6, site 119", "atoms_with_no_defect": "In24 Ga24 Zn24 O96", "side_Å": 12.75, "film's_density_g/cm³": 5.84}, "charge": "+1", "hydrogen_is": "a hydroxyl", "atoms_within_4_Å_of_the_defect_or_described_below,_by_their_numbers_in_this_cell,_xyz_in_Å": "H 168: 0.00 0.00 0.00; O 87: 0.60 0.34 0.77; O 105: -0.89 -0.69 -0.97; Ga 25: 0.33 -0.93 2.10; Zn 58: -0.20 0.59 -2.57; O 128: -0.41 2.26 -1.39; In 17: 2.76 0.19 0.60; O 77: -0.06 -2.54 1.32; In 3: -2.77 0.20 -0.93; In 7: -0.74 -2.82 -0.70; O 119: -2.49 1.70 0.65; O 74: -1.63 -0.59 2.66; Zn 52: -1.98 1.29 2.44; O 123: 2.29 -1.35 2.13; In 1: -0.93 3.28 0.38; O 96: 2.65 2.09 -0.69; O 111: 3.34 -0.53 -1.26; O 143: -0.43 2.69 2.37; Ga 35: 1.28 2.98 -1.69; O 134: 1.16 -3.14 -1.66; O 131: 0.67 0.00 3.71; O 84: -2.08 1.02 -3.01; Ga 47: 1.08 1.75 3.21; O 122: 2.52 1.95 2.13; O 140: 1.63 1.78 -3.17", "about_this_form": ["The film doesn't go back once this defect is undone, so its changes include a lasting rearrangement."], "atoms": [{"line": "O 1s of atom 87", "is": "a hydroxyl's O", "neighbours_(and_how_many_O_each_metal_has)": "Ga at 1.86 Å (5 O), In at 2.17 Å (6 O); H at 1.035 Å", "from_the_defect_Å": 1.03, "in_the_perfect_film": "Ga at 1.80 Å (4 O), Ga at 1.98 Å (5 O), In at 2.15 Å (6 O)", "moved_from_there_Å": 0.51, "initial-state_shift_in_r²SCAN_eV": 0.04, "of_which_the_change_from_the_perfect_film_eV": 0.31, "shift_with_the_hole_eV": {"r²SCAN": 0.58, "LAK": 0.7, "HSE06": 0.58}}, {"line": "Zn 2p of atom 58", "is": "the most changed metal within 4 Å", "neighbours": "O at 1.96, 1.98, 2.06, 2.16 and 2.27 Å; nearest metal Ga at 2.95 Å", "from_the_defect_Å": 2.64, "in_the_perfect_film": "O at 1.91, 1.94, 2.00 and 2.05 Å; nearest metal Ga at 2.84 Å", "moved_from_there_Å": 0.47, "initial-state_shift_in_r²SCAN_eV": -0.35, "of_which_the_change_from_the_perfect_film_eV": -0.45, "shift_with_the_hole_eV": {"r²SCAN": -0.28, "LAK": -0.27, "HSE06": -0.26}}], "other_atoms_within_4_Å": {"columns": "the atom (and its neighbours), its distance from the defect in Å, its initial-state shift in r²SCAN, and the change in that from the perfect film, in eV", "rows": ["O 105 (In2Zn, was In2Ga) 1.48 -0.45 -0.34", "Ga 25 (5 O, was 4 O) 2.32 -0.04 -0.04", "O 128 (InGaZn2) 2.68 -0.39 -0.15", "In 17 (6 O) 2.83 -0.26 0.21", "O 77 (InGa2, was InGa2Zn) 2.86 0.12 -0.20", "In 3 (6 O) 2.93 -0.08 -0.04", "In 7 (5 O) 2.99 0.12 -0.18", "O 119 (In3Zn) 3.08 -0.03 0.01", "O 74 (GaZn3) 3.18 0.23 -0.55", "Zn 52 (4 O) 3.40 0.05 -0.18", "O 123 (In2GaZn, was In2Zn) 3.41 -0.27 0.79", "In 1 (6 O) 3.43 -0.04 -0.07", "O 96 (In2GaZn) 3.44 -0.47 -0.11", "O 111 (In2Zn) 3.61 -0.48 -0.08", "O 143 (InGa2Zn) 3.62 0.82 0.37", "Ga 35 (5 O) 3.66 -0.08 -0.16", "O 134 (InGa2) 3.74 0.13 -0.17", "O 131 (Ga2Zn, was InGaZn2) 3.77 0.16 0.16", "O 84 (In2Zn2) 3.80 -0.51 -0.43", "Ga 47 (4 O, was 5 O) 3.81 0.08 0.18", "O 122 (In2Ga2) 3.84 0.13 0.31", "O 140 (InGa2Zn2) 3.98 -0.42 -0.33"]}, "initial-state_shifts_in_r²SCAN_of_the_cell's_95_O_other_than_a_hydroxyl's": {"mean_change_from_the_perfect_film_of_the_14_within_4_Å_eV": -0.05, "greatest_eV": {"here": 0.82, "at_the_same_sites_in_the_perfect_film": 0.78}, "number_over_+0.8_eV": {"here": 1, "at_the_same_sites_in_the_perfect_film": 0}}, "rough_addition_to_the_shifts_beside_the_defect_if_it_were_alone,_with_no_background_or_free_carriers,_as_a_point_charge_in_the_film's_calculated_static_permittivity_eV": 0.2, "mean_seconds_for_one_hole_on_16_vCPUs,_with_the_last_two_starting_from_r²SCAN's_orbitals": {"the start in PBEsol": 287, "r²SCAN": 490, "LAK": 550, "HSE06": 2900}, "run_times": ["r²SCAN ground state, with core levels and field gradients, in VASP, 2 runs (168 to 169 atoms): 497 to 874 s each on 16 vCPUs (AMD EPYC, Intel Xeon).", "single points with a core hole in r²SCAN, then LAK, then HSE06, in VASP, 2 runs (169 atoms): 4,022 to 4,435 s each on 16 vCPUs (AMD EPYC).", "LAK ground state, with core levels and field gradients, in VASP (169 atoms): 1,069 s on 16 vCPUs (AMD EPYC).", "HSE06 ground state, with core levels and field gradients, in VASP (169 atoms): 3,998 s on 16 vCPUs (AMD EPYC)."]}